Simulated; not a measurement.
{"formula": "Li2CeCuCl8", "space_group": "P-1", "property": "refractive index and optical absorption", "method": {"name": "r²SCAN+rVV10 by independent particles, moved to HSE06's gap, without excitons, local fields, phonons or spin–orbit coupling", "program": "dft", "known_error": "We have no test on magnets, and in our tests on 54 other crystals with direct gaps over 1.2 eV, it missed the refractive index measured below the gap by 3% on average."}, "notes": ["The onsets share the error of HSE06's gap. In our tests on 44 magnetic insulators of 3d metals, HSE06 missed the measured gap, mostly an edge of absorption, by 0.7 eV on average, and was usually too wide.", "The remaining notes are on the crystal's structure and ground state.", "r²SCAN binds monovalent Cu in halides too weakly against divalent Cu and the metal, by 0.3 to 0.5 eV for each Cu atom in our tests against measurement. So it makes the real CuCl, CuBr and CuI unstable, and halides with less Cu too stable.", "Without a U, the gap in r²SCAN+rVV10 of a compound with moments on an open d shell can be several times too narrow.", "r²SCAN+rVV10 can choose the wrong magnetic order, or give one to a crystal that really has none."], "caution": "Some of these results are doubtful; see the notes after them.", "structure": {"cell": {"a": 5.945, "b": 6.175, "c": 7.502, "alpha": 87.51, "beta": 87.94, "gamma": 84.26}, "sites": [["Li", "2i", 0.4911, 0.4889, 0.7278], ["Ce", "1a", 0, 0, 0], ["Cu", "1b", 0, 0, 0.5], ["Cl", "2i", 0.2149, 0.1546, 0.2704], ["Cl", "2i", 0.2575, 0.1686, 0.7557], ["Cl", "2i", 0.2681, 0.6424, 0.0052], ["Cl", "2i", 0.2498, 0.6881, 0.5016]], "relaxed_in": "r²SCAN+rVV10", "starting_structure": "a calculated one from the Alexandria database"}, "values": {"refractive_index_at_long_wavelengths": 1.97, "electronic_permittivity": 3.86, "refractive_index_at_589_nm": 2.12, "refractive_index_at_589_nm_by_polarisation": {"at 42° from a": 1.95, "at 29° from c": 2.18, "at 46° from b": 2.22}, "birefringence_at_long_wavelengths": 0.192, "birefringence_at_589_nm": 0.273, "abbe_number": null, "onset_of_direct_absorption_at_1_per_μm_eV": 2.55, "onset_above_band_gap_eV": 0.06, "onset_of_direct_absorption_at_10_per_μm_eV": 2.71, "direct_absorption_at_589_nm_per_μm": 0, "efficiency_of_an_ideal_solar_cell_0.5_μm_thick_by_direct_absorption_percent": 11.4}, "ground_state": {"method": "r²SCAN+rVV10", "program": "dft", "energy_above_hull_meV_per_atom": 64, "magnetic_order": "antiferromagnetic"}, "notes_on_the_results": {"notes": ["Every transition is moved up by 1.42 eV, which makes the least direct gap 2.51 eV, as in HSE06. That is also its band gap, to within 0.02 eV.", "The transition across r²SCAN+rVV10's least direct gap is forbidden or nearly so: its Kane energy 2|p|²/m is under 0.01 eV. No transition at that point up to 3.0 eV higher has a mean Kane energy of 1 eV.", "Some polarisation reaches 1 per μm at 2.54 eV, and at 2.66 eV all of them do, a spread of 0.12 eV. The first polarisation lies at 49° from a and the last at 39° from a, 86° apart.", "Up to 10 eV, the mean ε₂, smoothed by 0.1 eV, has a peak of 2.3 at 3.9 eV.", "The mean index rises by 0.3956 from 656 to 486 nm, for an Abbe number of 2.8, which doesn't count, since the crystal absorbs at or near those wavelengths.", "Sunlight (AM1.5G) offers 6.2 mA/cm² above the band gap of 2.50 eV, of which a film 500 nm thick on a mirror, with no reflection at its front, absorbs 5.7. With only the radiative loss of a perfect absorber with that gap, a film's efficiency would be 11.4%. That is as uncertain as the absorption near the edge.", "The shift exceeds the gap that it corrects, so the strength of the absorption near the edge is uncertain. Where that absorption is strong, the index is uncertain too, even at long wavelengths. In a magnet one shift for all transitions is crude, and those within an ion's own shell, which colour many such crystals, are missing. r²SCAN+rVV10 misplaces the f levels of Ce, so the transitions from or to them are unreliable.", "The remaining notes are on the crystal's structure and ground state.", "The crystal's relaxation moved far from the starting structure."]}, "run_times": {"this_property": ["HSE06 single point with band energies (24 atoms, 18 k-points, bands at 8 k-points, spin-polarised): 5.4 min on 32 vCPUs (AMD EPYC).", "r²SCAN+rVV10 single point with independent-particle optics, 2 runs (24 atoms, 80 k-points, spin-polarised): 3.7 min (1 k-point for the optics, 59 empty bands) and 39 min (126 empty bands, k·p interpolation between the k-points) on 16 vCPUs (Intel Xeon).", "Together these used 14 vCPU-hours."]}}